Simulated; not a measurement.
{"material": "amorphous Zn₆₃In₃₇ oxide", "family": "amorphous oxide semiconductors", "design": {"base": "In", "second": "Zn", "second_percent": 63, "third": null, "third_percent": 0, "fourth": null, "fourth_percent": 0}, "nominal_atomic_percent": {"In": 16.93, "O": 54.23, "Zn": 28.83}, "method": "One cell of this glass, which learned potentials quenched from the melt and DFT then relaxed. One cell's values scatter about the glass's. Springs kept the hot anions from pairing. So fast a quench leaves more disorder than a real glass has, and the composition may really crystallise or unmix. VASP then calculated the cells in r²SCAN+rVV10 at one k-point, without spin. A cell counts as relaxed if no force is over 0.15 eV/Å. A learned potential proposes how the ions follow a strain or a field, and directions in which it slides are pinned. That can leave one cell's modulus a fifth too high. The moduli are Voigt's averages, an upper bound. Neighbours are counted within 1.32 times the cation's usual distance to its three nearest anions, and their means are over the cations. The mean bond length averages each kind of bond's median. The formation energy is from the elements' crystals and molecules, whose runs had their own cutoff and k-meshes, with no correction. The electrons' responses are plain r²SCAN's. ε∞ is from our DFT code, by perturbation theory on a 3×3×3 mesh, with the cells as VASP had relaxed them. The ions' part of κ is VASP's, with Born charges from a finite field at one k-point. The spectrum is VASP's, of independent electrons on a 3×3×3 mesh, with the empty bands raised by HSE06's shift. Tauc's line is fitted where α is 30,000 to 200,000 per cm, and no gap is given where it ends well below the cells' lowest transitions. The index is at 633 nm, from our DFT code's ε∞, with that spectrum's dispersion.", "check_against_measurements": {"summary": "Against measurements on dense films and bulk glasses of oxides and oxynitrides, this method's mean error, and its root-mean-square error in a change, were: density 1% low and 5% (45 cases); Young's modulus 18% low and 21% (29 cases); index 1% high and 3% (34 cases); dielectric constant κ 3% low and 37% (76 cases); Tauc gap 13% low and 23% (31 cases, and 1 with no value). Over amorphous materials of all sorts, they were 1% high and 2% for 50 bond lengths, and 1% high and 13% for 53 coordination numbers. No formation energy or thermal conductivity was compared. Those cases had ε∞ from VASP's finite field at one k-point, so the index and κ with our DFT code's ε∞ haven't been compared with measurements.", "properties": {"density": {"bar": "met", "least_change_taken_as_resolved": "12%"}, "Young's modulus": {"bar": "missed, with an error in a change of 21% (23% among films), against a bar of 11% and 64% for predicting no change", "least_change_taken_as_resolved": "26%"}, "refractive index": {"bar": "missed, with an error in a change of 4.1% among films, against a bar of 3.5% and 19% for predicting no change", "least_change_taken_as_resolved": "7%"}, "dielectric constant κ": {"bar": "missed, with an error in a change of 37% (45% among films), against a bar of 15% and 90% for predicting no change", "least_change_taken_as_resolved": "57%"}, "mean bond length": {"bar": "missed, with an error in a change of 2.7% among films, against a bar of 2% and 22% for predicting no change", "least_change_taken_as_resolved": "4%"}, "mean coordination number": {"bar": "missed, with an error in a change of 13% (15% among films), against a bar of 10% and 69% for predicting no change", "least_change_taken_as_resolved": "17%"}}}, "atoms_in_the_cell": {"In": 18, "O": 56, "Zn": 29}, "density_g_per_cm3": 6.151, "youngs_modulus_gpa": 105.439, "mean_coordination": 4.638, "mean_bond_length_angstrom": 2.064, "formation_energy_ev_per_atom": -1.63, "static_dielectric_constant": 12.656, "refractive_index": 2.213, "bulk_modulus_gpa": 115.486, "shear_modulus_gpa": 39.114, "electronic_dielectric_constant": 4.5, "hse06_gap_between_levels_at_gamma_ev": 2.198, "failures": [], "structure_from_the_learned_potential": {"cubic_cell_side_angstrom": 10.979, "positions_angstrom": {"In": [[5.631, 3.827, 10.699], [1.775, 10.513, 3.418], [6.442, 7.895, 6.534], [4.573, 2.745, 5.804], [10.338, 3.564, 9.543], [3.795, 5.277, 7.665], [2.988, 5.181, 4.485], [4.802, 9.416, 8.837], [10.832, 5.346, 3.44], [7.766, 0.819, 8.28], [9.633, 8.802, 8.515], [5.279, 9.456, 3.287], [8.553, 10.064, 3.322], [1.734, 8.029, 9.164], [8.492, 4.515, 1.154], [9.926, 2.223, 3.529], [7.499, 9.308, 0.376], [4.231, 0.783, 1.106]], "O": [[6.131, 2.995, 4.362], [0.779, 1.342, 2.923], [0.263, 7.827, 7.592], [3.16, 9.023, 10.33], [9.477, 6.361, 2.185], [1.564, 1.312, 8.661], [10.255, 1.743, 10.756], [6.445, 9.896, 7.541], [8.163, 4.556, 6.141], [4.051, 7.853, 2.282], [2.91, 9.361, 7.742], [9.621, 10.781, 7.823], [10.668, 6.508, 5.264], [8.349, 1.183, 2.666], [7.316, 6.838, 4.893], [6.656, 5.096, 9.267], [6.819, 5.629, 1.644], [1.074, 9.094, 2.155], [4.148, 3.368, 9.177], [4.91, 8.803, 5.316], [5.415, 4.581, 6.587], [5.948, 8.283, 10.328], [4.044, 0.846, 6.538], [6.708, 10.685, 4.459], [7.464, 2.953, 0.289], [4.273, 5.617, 0.089], [1.222, 3.769, 10.727], [0.048, 3.654, 4.716], [4.605, 2.793, 1.194], [4.897, 5.306, 3.659], [6.315, 2.024, 7.403], [2.269, 1.125, 0.414], [9.018, 1.712, 5.383], [1.791, 5.836, 2.925], [2.222, 6.003, 8.789], [8.851, 2.693, 8.271], [9.251, 10.045, 1.336], [4.934, 7.27, 7.915], [4.399, 0.349, 9.738], [3.288, 3.101, 4.029], [7.788, 0.045, 10.164], [5.616, 10.247, 1.254], [1.166, 7.03, 0.164], [9.462, 5.264, 10.373], [1.799, 9.435, 5.205], [7.19, 8.642, 2.516], [8.268, 7.373, 7.602], [1.011, 1.172, 5.915], [2.609, 6.426, 6.086], [10.196, 3.678, 2.055], [0.388, 9.724, 9.834], [8.93, 7.933, 10.309], [2.811, 3.729, 6.54], [3.749, 10.974, 3.075], [0.11, 4.156, 7.615], [9.913, 9.745, 4.824]], "Zn": [[0.174, 8.374, 5.454], [8.919, 6.314, 6.016], [7.088, 3.875, 7.675], [2.378, 10.814, 9.893], [10.211, 0.276, 5.985], [4.926, 3.424, 2.906], [7.682, 6.848, 2.94], [8.446, 1.251, 0.601], [10.255, 6.83, 0.41], [7.287, 1.541, 4.381], [10.959, 9.582, 0.725], [5.496, 10.674, 5.989], [2.079, 7.488, 1.933], [2.272, 5.405, 10.702], [1.6, 2.397, 4.469], [0.715, 2.263, 1.079], [6.502, 4.966, 4.963], [4.95, 6.139, 1.907], [3.187, 8.27, 6.054], [2.561, 2.576, 9.984], [10.771, 0.597, 9.28], [8.157, 6.322, 9.324], [4.494, 8.703, 0.642], [2.279, 10.888, 6.695], [5.384, 6.551, 9.713], [4.691, 1.63, 8.39], [9.639, 3.338, 6.425], [0.835, 5.913, 7.04], [1.378, 2.678, 7.239]]}}, "structure_relaxed_by_dft": {"cubic_cell_side_angstrom": 10.947, "positions_angstrom": {"In": [[5.612, 3.822, 10.659], [1.771, 10.488, 3.428], [6.43, 7.879, 6.521], [4.569, 2.74, 5.778], [10.302, 3.547, 9.517], [3.787, 5.267, 7.644], [2.969, 5.161, 4.483], [4.791, 9.389, 8.819], [10.802, 5.327, 3.424], [7.738, 0.803, 8.221], [9.598, 8.785, 8.497], [5.271, 9.427, 3.29], [8.524, 10.038, 3.309], [1.726, 7.999, 9.147], [8.465, 4.496, 1.138], [9.881, 2.212, 3.516], [7.486, 9.282, 0.375], [4.219, 0.772, 1.106]], "O": [[6.115, 3.001, 4.333], [0.756, 1.327, 2.914], [0.253, 7.796, 7.578], [3.156, 8.985, 10.316], [9.445, 6.333, 2.181], [1.571, 1.3, 8.623], [10.222, 1.736, 10.718], [6.438, 9.88, 7.527], [8.149, 4.537, 6.097], [4.043, 7.841, 2.302], [2.897, 9.34, 7.739], [9.597, 10.748, 7.781], [10.656, 6.473, 5.244], [8.298, 1.186, 2.65], [7.301, 6.833, 4.881], [6.626, 5.087, 9.231], [6.791, 5.593, 1.642], [1.073, 9.073, 2.165], [4.13, 3.369, 9.134], [4.899, 8.776, 5.311], [5.401, 4.581, 6.563], [5.942, 8.261, 10.302], [4.008, 0.854, 6.52], [6.693, 10.637, 4.459], [7.439, 2.944, 0.254], [4.251, 5.597, 0.096], [1.214, 3.744, 10.698], [0.045, 3.638, 4.704], [4.591, 2.78, 1.17], [4.874, 5.303, 3.663], [6.286, 2.017, 7.352], [2.262, 1.108, 0.421], [8.98, 1.69, 5.366], [1.79, 5.808, 2.91], [2.224, 5.984, 8.773], [8.815, 2.679, 8.243], [9.233, 10.031, 1.336], [4.913, 7.26, 7.892], [4.396, 0.351, 9.723], [3.286, 3.084, 4.002], [7.783, 0.028, 10.108], [5.621, 10.231, 1.256], [1.164, 7.013, 0.167], [9.44, 5.249, 10.333], [1.791, 9.416, 5.21], [7.166, 8.611, 2.504], [8.247, 7.357, 7.576], [0.997, 1.173, 5.887], [2.597, 6.415, 6.074], [10.16, 3.664, 2.048], [0.396, 9.698, 9.795], [8.901, 7.913, 10.287], [2.8, 3.733, 6.5], [3.745, 10.942, 3.079], [0.109, 4.141, 7.603], [9.875, 9.681, 4.805]], "Zn": [[0.188, 8.334, 5.448], [8.906, 6.297, 5.997], [7.076, 3.867, 7.643], [2.363, 10.768, 9.869], [10.185, 0.255, 5.946], [4.906, 3.43, 2.875], [7.666, 6.827, 2.936], [8.415, 1.242, 0.591], [10.225, 6.815, 0.409], [7.246, 1.533, 4.38], [10.944, 9.58, 0.726], [5.461, 10.651, 5.981], [2.08, 7.47, 1.93], [2.259, 5.378, 10.683], [1.602, 2.392, 4.443], [0.714, 2.243, 1.081], [6.482, 4.968, 4.938], [4.93, 6.127, 1.909], [3.179, 8.251, 6.051], [2.563, 2.556, 9.962], [10.734, 0.6, 9.236], [8.13, 6.308, 9.294], [4.492, 8.678, 0.656], [2.25, 10.866, 6.707], [5.354, 6.541, 9.692], [4.671, 1.622, 8.362], [9.619, 3.315, 6.402], [0.828, 5.891, 7.024], [1.376, 2.673, 7.206]]}}, "run_times": ["melt and quench on the learned potential PET-MAD-S 1.6, 3 runs (96 to 103 atoms): 2,442 to 2,685 s each on 16 vCPUs (AMD EPYC, Intel Xeon).", "r²SCAN response to a field in our DFT code, 4 runs (96 to 103 atoms): 27 to 35 s each on one H100."]}